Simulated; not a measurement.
{"formula": "MnPd9Ag2", "space_group": "P4/mmm", "property": "plasma frequency and Fermi velocity", "method": {"name": "r²SCAN", "program": "The DFT code and BoltzTraP2 26.3.1", "known_error": "In our tests on 28 metals, its plasma frequencies missed the measured ones by 13% in the median and were mostly too high, most of all in the magnets Fe and FeSn, at 1.7 and 2.6 times the measured."}, "notes": ["BoltzTraP2 interpolated the bands from 1800 irreducible k-points. The sums over the Fermi surface are at 300 K, without spin–orbit coupling. The plasma frequency is Drude's, unscreened. All electrons are taken to have one mean free path λ, which isn't calculated. Correlations that make electrons heavier are left out.", "These are the figures of the magnetic order that is given, and can change much with that order.", "The remaining notes are on the crystal's structure and ground state.", "r²SCAN can give a metal moments that are too large, or that the real one lacks, and can choose the wrong order."], "values": {"plasma_frequency_eV": 5.41, "rms_fermi_velocity_1e5_m_per_s": 4.42, "resistivity_times_mean_free_path_1e-16_ohm_m2": 9.47, "lowest_plasma_frequency_eV": 5.24, "highest_plasma_frequency_eV": 5.5, "resistivity_times_mean_free_path_along_best_axis_1e-16_ohm_m2": 9.43, "resistivity_times_mean_free_path_along_worst_axis_1e-16_ohm_m2": 9.48, "spin_polarisation_of_current_percent": 29}, "structure": {"cell": {"a": 3.936, "c": 11.813}, "sites": [["Mn", "1a", 0, 0, 0], ["Pd", "1c", 0.5, 0.5, 0], ["Pd", "2e", 0, 0.5, 0.5], ["Pd", "2h", 0.5, 0.5, 0.3304], ["Pd", "4i", 0, 0.5, 0.1617], ["Ag", "2g", 0, 0, 0.3317]], "relaxed_in": "r²SCAN", "starting_structure": "a calculated one from the Alexandria database"}, "ground_state": {"method": "r²SCAN", "program": "dft", "energy_above_hull_meV_per_atom": 12, "magnetic_order": "ferromagnetic"}, "notes_on_the_results": {"notes": ["The plasma frequency is 5.50 eV in the ab plane and 5.24 along c, with a root mean square of 5.41.", "The resistivity times λ is 9.48 × 10⁻¹⁶ Ω m² in the ab plane and 9.43 along c, with a harmonic mean of 9.47.", "The mean plasma frequency is 4.34 eV for the majority spin and 3.24 eV for the minority spin, which add in squares. In these sums the two spins have 0.32 and 0.55 states per eV and atom, with root-mean-square velocities of 5.84 and 3.32 × 10⁵ m/s. With one relaxation time, the current's spin polarisation is 29%, in favour of the majority spin."]}, "run_times": {"this_property": ["r²SCAN single point with band energies, 16 runs (12 atoms, 648 k-points, spin-polarised): from 21 s (bands at 56 k-points) to 67 s (bands at 320 k-points) on 16 vCPUs (AMD EPYC), summing to 11 min.", "BoltzTraP2, band interpolation and Boltzmann transport, 5 runs (12 atoms, 22 bands): from 16 s (56 irreducible k-points) to 66 s (1,800 irreducible k-points) on 4 vCPUs (AMD EPYC), summing to 2.7 min.", "Together these used 3.1 vCPU-hours."]}}